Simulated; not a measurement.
{"subject": "Diffusion of Cu in place of Ta, with one Ta vacancy, along the (11-21) twin boundary of TaN (WC type)", "series": ["Vacancies, alone or with a guest, diffusing along the (11-21) twin boundary of TaN (WC type), in which the moving element changes", "Diffusion of Cu in place of Ta, with one Ta vacancy, along grain boundaries of TaN (WC type), in which the boundary changes"], "method": "Plane-wave PAW r²SCAN, at a cutoff of 510 eV, with no spin–orbit coupling, zero-point energy, tunnelling or entropy. The periodic cell has 176 sites and one defect, 8.2 Å from its images. Its size is fixed, as are the atoms at its second boundary, 14.7 Å away. The perfect crystal's cell has 128 sites, and meshes that are about as dense. The perfect crystal's lowest form was also relaxed in r²SCAN in a cell of 432 sites. That changes its lowest energy by -0.12 eV in r²SCAN, and the segregation energies count from there. PBEsol and RPBE take r²SCAN's change. The perfect crystal's barriers are still the smaller cell's. A learned potential proposed the defect's forms and the hops between them, some of several atoms at once, within about 4.5 Å of the boundary. An optimiser of ours then relaxed on r²SCAN's forces the forms that might be lowest, and the forms and saddles of the lowest routes, aiming at 0.03 eV/Å, on 6 k-points and with a Gaussian smearing of 0.25 eV. Those runs had no spin. Hops in which atoms pass from site to site in a ring round the cell were left out. Each relaxed hop was traced from end to end, in steps that move no atom by more than about 1 Å, so a short one may have no points but its ends and its top. No frequencies were calculated. Each energy is a single point on 31 k-points, with a search for lower electronic states, extrapolated from a smearing of 0.15 eV. There the program solves a few k-points and interpolates to the rest, and the search's trials take a coarser mesh. The other methods are such single points on r²SCAN's deciding structures, on 31 k-points, scaled to their own volume of TaN: PBEsol (480 eV, lengths × 0.9954) and RPBE (480 eV, lengths × 1.0098). Lengths, charges and moments are r²SCAN's. A route is a chain of hops that carries Cu on without end, at least partly along the named direction, and its migration barrier is its highest point over that defect's lowest form. A guest and its vacancy or extra atom travel together, within about half the cell's width, so routes on which they part are left out. Of the host's atoms only Ta was sent from site to site, so forms and routes with antisites weren't sought, though any that turned up count. They could raise or lower the barrier. Each migration barrier counts from the lowest state in its own cell, so where the boundary binds the mover it can have a higher one than the crystal and still carry more.", "known_errors": "In random cases without a gap, a second search, twice as hard and on another potential, changed the easiest direction's value by 0.03 eV on average (2% of the mean value), and by over 0.1 eV in 4 of 32, and the other direction's by 0.02 eV on average (1% of the mean value), and by over 0.1 eV in 3 of 32. In tests, mostly of metals' grain boundaries, a new search in a cell of about twice the area changed the easiest direction's value by 0.15 eV on average (8% of the mean value), and by over 0.1 eV in 7 of 12, and the other direction's by 0.13 eV on average (6% of the mean value), and by over 0.1 eV in 3 of 11. One ordered boundary or interface at 0 K isn't a real one, which is more disordered and has many routes. ", "lab_check": "Too few measurements could be compared to pass or fail our migration barriers in conducting compounds. The mean error of r²SCAN was 1.56 eV for 3 loosely measured activation energies of guests in films of TiN (205% of their size, with all of ours too high). Such measurements disagree widely, and a film may have open gaps between its grains.", "clean_boundary": {"method": "r²SCAN", "crystal": "WC type", "disorientation_deg": 78.97, "energy_J_m2": 2.446, "excess_volume_A": 0.28, "roomiest_hole_radius_A": 1.85, "roomiest_hole_radius_in_the_bulk_A": 1.84, "repeat_in_coincidence_cells": 1, "found_by": "A search of 649 trials on interatomic potentials, ranked by the learned PET-MAD, varied the grains' slide, the boundary's number of atoms and its repeat, at the crystal's composition. r²SCAN relaxed the lowest candidates, and this is the lowest of those that ended soundly, or the simplest that ties with it."}, "doubts": ["Some of these results are doubtful; see the notes after them."], "in_the_perfect_crystal": [{"defect": "Cu in place of Ta, with one Ta vacancy", "searched": {"PET-MAD": {"starts": 41, "forms": 13, "paths": 93}, "r²SCAN": {"forms": 5, "paths": 3, "further_tops_looked_at": 2}}, "forms": [{"form": "A", "Cu": {"neighbours_A": {"N": [2.28, 2.28, 2.31, 2.31, 2.35, 2.35]}, "next_atom_beyond_those_A": 2.77, "Voronoi_volume_A3": 11.8, "from_the_nearest_Ta_site_A": 0.07, "Bader_charge_e": 0.52}, "emptiest_Ta_site_before_it_was_emptied": {"neighbours_A": {"N": [2.23, 2.23, 2.23, 2.23, 2.23, 2.23]}, "next_atom_beyond_those_A": 2.88, "Voronoi_volume_A3": 10.8}, "nearest_atom_to_that_site_now_A": 2.31, "Cu_to_that_A": 2.99, "over_the_lowest_form_eV": {"r²SCAN": 0.0}}], "main_hops": [{"hop": 1, "between_forms": ["A", "A"], "atoms_that_move_A": [["Cu", 3.04]], "Cu_at_the_top": {"neighbours_A": {"N": [1.89, 1.89]}, "next_atom_beyond_those_A": 2.5, "Voronoi_volume_A3": 13.1, "Bader_charge_e": 0.61, "moment_muB": 0.0}, "top_over_its_two_ends_eV": {"r²SCAN": [1.05, 1.05]}, "top_over_the_lowest_form_eV": {"r²SCAN": 1.05}}, {"hop": 2, "between_forms": ["A", "A"], "atoms_that_move_A": [["Ta", 2.62]], "Ta_at_the_top": {"neighbours_A": {"N": [1.94, 1.94]}, "next_atom_beyond_those_A": 2.5, "Voronoi_volume_A3": 12.5, "Bader_charge_e": 2.08, "moment_muB": 0.0}, "top_over_its_two_ends_eV": {"r²SCAN": [2.97, 2.97]}, "top_over_the_lowest_form_eV": {"r²SCAN": 2.97}}], "lowest_route_in_any_direction": {"hops_in_a_repeat": 5, "repeat_A": 2.93, "highest_hop": 2, "migration_barrier_eV": {"r²SCAN": 2.97, "PBEsol": 3.12, "RPBE": 2.89}}}], "at_the_boundary": [{"defect": "Cu in place of Ta, with one Ta vacancy", "searched": {"PET-MAD": {"starts": 89, "forms": 72, "paths": 1131}, "r²SCAN": {"forms": 29, "paths": 24, "further_tops_looked_at": 21}}, "forms": [{"form": "A", "Cu": {"height_A": 0.8, "neighbours_A": {"N": [1.98, 2.0]}, "next_atom_beyond_those_A": 2.4, "Voronoi_volume_A3": 12.5, "from_the_nearest_Ta_site_A": 0.44, "Bader_charge_e": 0.28}, "emptiest_Ta_site_before_it_was_emptied": {"height_A": 2.08, "neighbours_A": {"N": [2.17, 2.23, 2.23, 2.24, 2.25, 2.4]}, "next_atom_beyond_those_A": 2.86, "Voronoi_volume_A3": 11.1}, "nearest_atom_to_that_site_now_A": 2.17, "Cu_to_that_A": 3.69, "over_the_lowest_form_eV": {"r²SCAN": 0.0}}, {"form": "B", "Cu": {"height_A": 0.86, "neighbours_A": {"N": [1.99, 2.04]}, "next_atom_beyond_those_A": 2.42, "Voronoi_volume_A3": 13.0, "from_the_nearest_Ta_site_A": 0.41, "Bader_charge_e": 0.39}, "emptiest_Ta_site_before_it_was_emptied": {"height_A": 2.08, "neighbours_A": {"N": [2.17, 2.23, 2.23, 2.24, 2.25, 2.4]}, "next_atom_beyond_those_A": 2.86, "Voronoi_volume_A3": 11.1}, "nearest_atom_to_that_site_now_A": 2.18, "Cu_to_that_A": 2.98, "over_the_lowest_form_eV": {"r²SCAN": 0.22}}, {"form": "C", "Cu": {"height_A": 0.84, "neighbours_A": {"N": [1.97, 2.16, 2.29, 2.46]}, "next_atom_beyond_those_A": 2.74, "Voronoi_volume_A3": 12.9, "from_the_nearest_Ta_site_A": 0.16, "Bader_charge_e": 0.46, "moment_muB": 0.03}, "emptiest_Ta_site_before_it_was_emptied": {"height_A": 2.08, "neighbours_A": {"N": [2.17, 2.23, 2.23, 2.24, 2.25, 2.4]}, "next_atom_beyond_those_A": 2.86, "Voronoi_volume_A3": 11.1}, "nearest_atom_to_that_site_now_A": 2.24, "Cu_to_that_A": 2.72, "over_the_lowest_form_eV": {"r²SCAN": 0.53}}, {"form": "D", "Cu": {"height_A": 2.21, "neighbours_A": {"N": [2.22, 2.22, 2.23, 2.32, 2.4]}, "next_atom_beyond_those_A": 2.7, "Voronoi_volume_A3": 12.3, "from_the_nearest_Ta_site_A": 0.18, "Bader_charge_e": 0.45, "moment_muB": -0.02}, "emptiest_Ta_site_before_it_was_emptied": {"height_A": 0.83, "neighbours_A": {"N": [2.11, 2.2, 2.21, 2.23, 2.39]}, "next_atom_beyond_those_A": 2.73, "Voronoi_volume_A3": 11.6}, "nearest_atom_to_that_site_now_A": 2.29, "Cu_to_that_A": 3.12, "over_the_lowest_form_eV": {"r²SCAN": 0.66}}, {"form": "E", "Cu": {"height_A": 2.17, "neighbours_A": {"N": [2.14, 2.25, 2.27, 2.33]}, "next_atom_beyond_those_A": 2.72, "Voronoi_volume_A3": 12.5, "from_the_nearest_Ta_site_A": 0.12, "Bader_charge_e": 0.32, "moment_muB": 0.0}, "emptiest_Ta_site_before_it_was_emptied": {"height_A": 0.83, "neighbours_A": {"N": [2.11, 2.2, 2.21, 2.23, 2.39]}, "next_atom_beyond_those_A": 2.73, "Voronoi_volume_A3": 11.6}, "nearest_atom_to_that_site_now_A": 2.23, "Cu_to_that_A": 4.93, "over_the_lowest_form_eV": {"r²SCAN": 0.9}}, {"form": "F", "Cu": {"height_A": 0.78, "neighbours_A": {"N": [1.97, 2.01]}, "next_atom_beyond_those_A": 2.49, "Voronoi_volume_A3": 12.3, "from_the_nearest_Ta_site_A": 0.47, "Bader_charge_e": 0.32, "moment_muB": 0.01}, "emptiest_Ta_site_before_it_was_emptied": {"height_A": 0.83, "neighbours_A": {"N": [2.11, 2.2, 2.21, 2.23, 2.39]}, "next_atom_beyond_those_A": 2.73, "Voronoi_volume_A3": 11.6}, "nearest_atom_to_that_site_now_A": 2.16, "Cu_to_that_A": 3.71, "over_the_lowest_form_eV": {"r²SCAN": 1.02}}, {"form": "G", "Cu": {"height_A": 1.13, "neighbours_A": {"N": [2.0, 2.05, 2.2]}, "next_atom_beyond_those_A": 2.45, "Voronoi_volume_A3": 11.7, "from_the_nearest_Ta_site_A": 0.5, "Bader_charge_e": 0.24}, "emptiest_Ta_site_before_it_was_emptied": {"height_A": 0.83, "neighbours_A": {"N": [2.11, 2.2, 2.21, 2.23, 2.39]}, "next_atom_beyond_those_A": 2.73, "Voronoi_volume_A3": 11.6}, "nearest_atom_to_that_site_now_A": 1.81, "Cu_to_that_A": 2.98, "host_atoms_well_off_their_sites": 1, "over_the_lowest_form_eV": {"r²SCAN": 1.54}}], "main_hops": [{"hop": 1, "between_forms": ["D", "B"], "atoms_that_move_A": [["Cu", 3.11]], "Cu_at_the_top": {"height_A": 0.7, "neighbours_A": {"N": [1.96, 2.03]}, "next_atom_beyond_those_A": 2.46, "Voronoi_volume_A3": 14.0, "Bader_charge_e": 0.53, "moment_muB": 0.02}, "top_over_its_two_ends_eV": {"r²SCAN": [0.57, 1.02]}, "top_over_the_lowest_form_eV": {"r²SCAN": 1.23}}, {"hop": 2, "between_forms": ["C", "one that isn't listed"], "atoms_that_move_A": [["Ta", 2.09]], "Ta_at_the_top": {"height_A": 1.52, "neighbours_A": {"N": [2.03, 2.04, 2.04]}, "next_atom_beyond_those_A": 2.8, "Voronoi_volume_A3": 14.1, "Bader_charge_e": 1.89}, "top_over_the_lowest_form_eV": {"r²SCAN": 2.41}}, {"hop": 3, "between_forms": ["one that isn't listed", "D"], "atoms_that_move_A": [["Ta", 3.07]], "Ta_at_the_top": {"height_A": 0.12, "neighbours_A": {"N": [1.93, 1.94, 1.96]}, "next_atom_beyond_those_A": 2.65, "Voronoi_volume_A3": 14.3, "Bader_charge_e": 1.85, "moment_muB": 0.01}, "top_over_the_lowest_form_eV": {"r²SCAN": 2.41}}, {"hop": 4, "between_forms": ["B", "G"], "atoms_that_move_A": [["Ta", 1.71]], "Ta_at_the_top": {"height_A": 1.1, "neighbours_A": {"N": [1.95, 2.0, 2.19]}, "next_atom_beyond_those_A": 2.49, "Voronoi_volume_A3": 13.5, "Bader_charge_e": 2.04}, "top_over_its_two_ends_eV": {"r²SCAN": [2.21, 0.89]}, "top_over_the_lowest_form_eV": {"r²SCAN": 2.43}}, {"hop": 5, "between_forms": ["E", "C"], "atoms_that_move_A": [["Ta", 3.57], ["Cu", 2.81]], "Cu_at_the_top": {"height_A": 2.04, "neighbours_A": {"N": [2.17, 2.18, 2.37, 2.41, 2.51]}, "next_atom_beyond_those_A": 2.73, "Voronoi_volume_A3": 12.9, "Bader_charge_e": 0.46}, "top_over_its_two_ends_eV": {"r²SCAN": [1.86, 2.23]}, "top_over_the_lowest_form_eV": {"r²SCAN": 2.76}}, {"hop": 6, "between_forms": ["A", "F"], "atoms_that_move_A": [["Ta", 2.65]], "Ta_at_the_top": {"height_A": 1.55, "neighbours_A": {"N": [1.93, 1.97]}, "next_atom_beyond_those_A": 2.35, "Voronoi_volume_A3": 13.1, "Bader_charge_e": 1.86, "moment_muB": -0.03}, "top_over_its_two_ends_eV": {"r²SCAN": [3.05, 2.03]}, "top_over_the_lowest_form_eV": {"r²SCAN": 3.05}}], "lowest_route_along_[1-100]": {"hops_in_a_repeat": 11, "repeat_A": {"[1-100]": 5.09, "[11-2-6]": 0.0}, "highest_hop": 4, "migration_barrier_eV": {"r²SCAN": 2.43, "PBEsol": 2.41, "RPBE": 2.22}}, "lowest_route_along_[11-2-6]": {"hops_in_a_repeat": 12, "repeat_A": {"[1-100]": 2.54, "[11-2-6]": 3.24}, "highest_hop": 6, "migration_barrier_eV": {"r²SCAN": 3.05, "PBEsol": 3.01, "RPBE": 2.85}}}], "result": {"in the perfect crystal": {"migration_barrier_eV": {"r²SCAN": 2.97, "PBEsol": 3.12, "RPBE": 2.89}}, "along [1-100]": {"migration_barrier_eV": {"r²SCAN": 2.43, "PBEsol": 2.41, "RPBE": 2.22}}, "along [11-2-6]": {"migration_barrier_eV": {"r²SCAN": 3.05, "PBEsol": 3.01, "RPBE": 2.85}}, "segregation_energy_eV_negative_if_bound": {"r²SCAN": -2.06, "PBEsol": -2.08, "RPBE": -1.87}, "easiest_top_over_the_lowest_state_in_the_perfect_crystal_eV": {"r²SCAN": 0.37, "PBEsol": 0.34, "RPBE": 0.35}, "easiest_direction_less_the_perfect_crystal_eV": {"r²SCAN": -0.54, "PBEsol": -0.71, "RPBE": -0.68}, "agreement": "The methods agree on the sign. In r²SCAN, PBEsol and RPBE the migration barrier is lower along the boundary. They span 0.17 eV, or 24% of the largest.", "with_the_segregation_energy_counted": {"about": "That difference plus the segregation energy is the change in the activation energy of the flux that this defect carries, while it's dilute and in equilibrium with the perfect crystal. A strongly bound one soon fills its sites, and then gains less. Another defect may carry more.", "easiest_direction_less_the_perfect_crystal_eV": {"r²SCAN": -2.6, "PBEsol": -2.79, "RPBE": -2.55}, "agreement": "The methods agree on the sign. In r²SCAN, PBEsol and RPBE that flux has a lower activation energy along the boundary. They span 0.24 eV, or 9% of the largest."}, "log10_rates": {"about": "The common logarithm of (kT/h) exp(−E/kT), per second, with that migration barrier as E. The prefactor is assumed, and entropies and correlation are left out, so it may be off by a few powers of ten. It's for a defect that is already there.", "at_100_C": {"easiest direction": {"r²SCAN": -19.9, "PBEsol": -19.7, "RPBE": -17.1, "spread": 2.8}, "perfect crystal": {"r²SCAN": -27.2, "PBEsol": -29.2, "RPBE": -26.1, "spread": 3.1}}, "at_400_C": {"easiest direction": {"r²SCAN": -5.0, "PBEsol": -4.9, "RPBE": -3.5, "spread": 1.5}, "perfect crystal": {"r²SCAN": -9.1, "PBEsol": -10.2, "RPBE": -8.5, "spread": 1.7}}}}, "structures": {"of": "Cu in place of Ta, with one Ta vacancy, at the boundary, relaxed in r²SCAN", "cell_A": [[5.0862, 6.4738, 0.0], [-5.0862, 6.4738, 0.0], [0.0, 0.0, 29.3503]], "boundary_at_z_A": 14.68, "symbols": "N N N N N N N N N N N N Ta Ta Ta Ta Ta Ta Ta Ta N N N N N N N N N N N N N N N N N N N N N N N N N N N N N N N N N N N N N N N N N N N N N N N N N N N N N N N N N N N N N N N N N N N N N N N N N N N N Ta Ta Ta Ta Ta Ta Ta Ta Ta Ta Ta Ta Ta Ta Ta Ta Ta Ta Ta Ta Ta Ta Ta Ta Ta Ta Ta Ta Ta Ta Ta Ta Ta Ta Ta Ta Ta Ta Ta Ta Ta Ta Ta Ta Ta Ta Ta Ta Ta Ta Ta Ta Ta Ta Ta Ta Ta Ta Ta Ta Ta Ta Ta Ta Ta Ta Ta Ta Ta Ta Ta Ta Ta Ta Ta Ta Ta Ta Cu", "lowest_form_A": [[0.0, 4.42, 0.0], [-0.19, 1.8, 1.52], [0.19, 1.8, 27.83], [-2.54, 7.65, 0.0], [-2.73, 5.04, 1.52], [-2.36, 5.04, 27.83], [2.54, 7.65, 0.0], [2.36, 5.04, 1.52], [2.73, 5.04, 27.83], [-0.0, 10.89, 0.0], [-0.19, 8.28, 1.52], [0.19, 8.28, 27.83], [1.46, 3.14, 0.83], [-1.46, 3.14, 28.52], [-1.08, 6.38, 0.83], [-4.0, 6.38, 28.52], [4.0, 6.38, 0.83], [1.08, 6.38, 28.52], [1.46, 9.62, 0.83], [-1.46, 9.62, 28.52], [-0.18, 5.74, 2.75], [-0.18, 3.16, 4.08], [-0.17, 0.58, 5.38], [-0.17, 4.47, 6.69], [-0.17, 1.9, 8.0], [-0.16, 5.79, 9.31], [-0.17, 3.21, 10.65], [-0.27, 0.72, 11.91], [-0.37, 4.67, 13.14], [-0.07, 2.04, 14.66], [0.14, 4.78, 16.2], [0.19, 0.81, 17.38], [0.18, 3.37, 18.72], [0.17, 5.93, 20.04], [0.17, 2.01, 21.34], [0.17, 4.57, 22.66], [0.17, 0.65, 23.97], [0.18, 3.21, 25.28], [0.18, 5.77, 26.6], [-2.73, 8.98, 2.75], [-2.72, 6.4, 4.07], [-2.72, 3.82, 5.38], [-2.71, 7.72, 6.69], [-2.72, 5.13, 8.0], [-2.71, 9.02, 9.32], [-2.67, 6.46, 10.51], [-2.7, 3.82, 11.89], [-2.59, 7.77, 13.14], [-2.46, 5.3, 14.9], [-2.38, 8.02, 16.17], [-2.37, 4.04, 17.43], [-2.37, 6.61, 18.73], [-2.38, 9.17, 20.03], [-2.38, 5.25, 21.35], [-2.37, 7.81, 22.66], [-2.37, 3.89, 23.97], [-2.37, 6.45, 25.28], [-2.36, 9.01, 26.6], [2.36, 8.98, 2.75], [2.37, 6.4, 4.08], [2.37, 3.82, 5.38], [2.37, 7.71, 6.7], [2.37, 5.13, 8.01], [2.36, 9.03, 9.32], [2.36, 6.43, 10.64], [2.38, 3.86, 11.84], [2.37, 7.84, 13.22], [2.62, 5.46, 14.82], [2.7, 8.04, 16.22], [2.71, 4.05, 17.38], [2.71, 6.61, 18.73], [2.71, 9.16, 20.04], [2.71, 5.25, 21.34], [2.71, 7.81, 22.66], [2.71, 3.89, 23.97], [2.72, 6.45, 25.28], [2.73, 9.01, 26.6], [-0.18, 12.22, 2.75], [-0.18, 9.64, 4.08], [-0.17, 7.05, 5.38], [-0.17, 10.95, 6.7], [-0.17, 8.37, 8.0], [-0.16, 12.27, 9.33], [-0.16, 9.72, 10.63], [-0.16, 7.11, 11.94], [-0.4, 11.04, 13.25], [0.05, 8.67, 14.67], [0.17, 11.23, 16.18], [0.17, 7.29, 17.39], [0.17, 9.84, 18.72], [0.17, 12.4, 20.04], [0.17, 8.48, 21.34], [0.17, 11.05, 22.66], [0.17, 7.13, 23.97], [0.18, 9.69, 25.28], [0.18, 12.25, 26.6], [-1.03, 3.79, 2.08], [1.52, 4.46, 3.42], [-1.02, 5.11, 4.73], [-1.02, 2.53, 6.04], [1.52, 3.18, 7.36], [-1.03, 3.84, 8.66], [-1.02, 1.27, 9.99], [1.55, 1.82, 11.33], [-1.04, 2.63, 12.63], [-1.46, 3.39, 15.48], [1.01, 2.77, 16.68], [-1.53, 2.09, 18.08], [1.02, 1.41, 19.37], [1.02, 3.97, 20.69], [-1.53, 3.29, 22.0], [1.02, 2.61, 23.31], [1.02, 5.17, 24.62], [-1.52, 4.5, 25.93], [1.03, 3.81, 27.27], [-3.57, 7.03, 2.08], [-1.02, 7.7, 3.42], [-3.56, 8.35, 4.73], [-3.56, 5.76, 6.04], [-1.01, 6.42, 7.34], [-3.55, 7.08, 8.66], [-3.54, 4.51, 9.99], [-1.05, 5.16, 11.23], [-1.15, 6.45, 13.85], [-3.99, 6.62, 15.47], [-1.52, 6.0, 16.77], [-4.08, 5.32, 18.07], [-1.53, 4.64, 19.39], [-1.53, 7.21, 20.69], [-4.07, 6.53, 22.0], [-1.53, 5.85, 23.31], [-1.52, 8.41, 24.62], [-4.07, 7.74, 25.93], [-1.52, 7.05, 27.27], [1.51, 7.03, 2.08], [4.07, 7.7, 3.42], [1.52, 8.35, 4.73], [1.53, 5.77, 6.04], [4.07, 6.42, 7.35], [1.52, 7.08, 8.67], [1.52, 4.48, 9.99], [4.04, 5.17, 11.3], [1.48, 5.77, 12.66], [4.06, 6.48, 13.8], [1.1, 6.71, 15.45], [3.56, 6.02, 16.74], [1.0, 5.32, 18.06], [3.56, 4.65, 19.37], [3.56, 7.2, 20.69], [1.02, 6.53, 22.0], [3.56, 5.85, 23.31], [3.56, 8.41, 24.62], [1.02, 7.74, 25.93], [3.57, 7.05, 27.27], [-1.03, 10.26, 2.08], [1.52, 10.93, 3.42], [-1.02, 11.58, 4.73], [-1.02, 9.0, 6.04], [1.52, 9.66, 7.35], [-1.01, 10.32, 8.67], [-1.01, 7.74, 9.96], [1.53, 8.4, 11.32], [-1.07, 9.08, 12.6], [1.41, 10.07, 13.79], [-1.48, 9.93, 15.42], [1.01, 9.25, 16.73], [-1.54, 8.57, 18.05], [1.01, 7.88, 19.38], [1.01, 10.44, 20.69], [-1.53, 9.77, 22.0], [1.02, 9.09, 23.31], [1.02, 11.65, 24.62], [-1.52, 10.98, 25.93], [1.03, 10.28, 27.27], [1.54, 2.89, 13.88]], "top_of_the_easiest_route_A": [[0.0, 4.42, 0.0], [-0.19, 1.8, 1.52], [0.19, 1.8, 27.83], [-2.54, 7.65, 0.0], [-2.73, 5.04, 1.52], [-2.36, 5.04, 27.83], [2.54, 7.65, 0.0], [2.36, 5.04, 1.52], [2.73, 5.04, 27.83], [0.0, 10.89, 0.0], [-0.19, 8.28, 1.52], [0.19, 8.28, 27.83], [1.46, 3.14, 0.83], [-1.46, 3.14, 28.52], [-1.08, 6.38, 0.83], [-4.0, 6.38, 28.52], [4.0, 6.38, 0.83], [1.08, 6.38, 28.52], [1.46, 9.62, 0.83], [-1.46, 9.62, 28.52], [-0.18, 5.75, 2.74], [-0.18, 3.18, 4.07], [-0.17, 0.6, 5.37], [-0.17, 4.5, 6.68], [-0.17, 1.92, 7.98], [-0.16, 5.83, 9.29], [-0.17, 3.25, 10.6], [-0.16, 0.69, 11.89], [-0.28, 4.66, 13.14], [-0.22, 1.97, 14.47], [0.22, 4.75, 16.14], [0.12, 0.69, 17.5], [0.12, 3.33, 18.84], [0.16, 5.9, 20.05], [0.17, 1.98, 21.37], [0.16, 4.55, 22.67], [0.17, 0.63, 23.98], [0.17, 3.2, 25.29], [0.18, 5.76, 26.6], [-2.72, 8.99, 2.74], [-2.72, 6.41, 4.07], [-2.71, 3.83, 5.37], [-2.71, 7.74, 6.67], [-2.71, 5.16, 7.98], [-2.7, 9.06, 9.28], [-2.71, 6.49, 10.59], [-2.73, 3.92, 11.92], [-2.63, 7.81, 13.09], [-2.55, 5.35, 14.72], [-2.37, 7.94, 16.22], [-2.34, 3.99, 17.42], [-2.38, 6.6, 18.75], [-2.38, 9.12, 20.05], [-2.38, 5.22, 21.36], [-2.38, 7.78, 22.67], [-2.38, 3.87, 23.98], [-2.37, 6.44, 25.28], [-2.36, 9.0, 26.6], [2.36, 8.99, 2.74], [2.37, 6.41, 4.07], [2.37, 3.84, 5.37], [2.38, 7.74, 6.68], [2.38, 5.16, 7.98], [2.38, 9.06, 9.3], [2.37, 6.48, 10.61], [2.42, 3.91, 11.83], [2.38, 7.84, 13.15], [2.65, 5.36, 14.81], [2.72, 8.0, 16.26], [2.78, 4.1, 17.58], [2.7, 6.58, 18.76], [2.7, 9.13, 20.05], [2.7, 5.22, 21.38], [2.71, 7.78, 22.68], [2.71, 3.87, 23.98], [2.72, 6.44, 25.29], [2.72, 9.0, 26.61], [-0.18, 12.22, 2.74], [-0.18, 9.65, 4.07], [-0.17, 7.07, 5.37], [-0.17, 10.97, 6.68], [-0.16, 8.4, 7.98], [-0.16, 12.3, 9.29], [-0.16, 9.72, 10.61], [-0.16, 7.16, 11.92], [-0.15, 11.11, 13.11], [0.04, 8.51, 14.62], [0.27, 11.3, 16.22], [0.17, 7.26, 17.41], [0.18, 9.8, 18.73], [0.17, 12.38, 20.07], [0.16, 8.45, 21.36], [0.17, 11.02, 22.68], [0.17, 7.11, 23.98], [0.17, 9.67, 25.28], [0.18, 12.24, 26.61], [-1.03, 3.8, 2.08], [1.52, 4.47, 3.41], [-1.02, 5.12, 4.72], [-1.02, 2.55, 6.02], [1.53, 3.21, 7.33], [-1.02, 3.87, 8.64], [-1.01, 1.3, 9.95], [1.55, 1.95, 11.23], [-1.03, 2.64, 12.58], [-1.35, 3.33, 15.45], [-1.53, 2.04, 18.1], [0.98, 1.39, 19.38], [1.0, 3.93, 20.71], [-1.53, 3.26, 22.02], [1.01, 2.59, 23.33], [1.01, 5.16, 24.63], [-1.53, 4.49, 25.94], [1.03, 3.81, 27.27], [-3.57, 7.03, 2.08], [-1.02, 7.71, 3.41], [-3.56, 8.36, 4.72], [-3.56, 5.79, 6.02], [-1.01, 6.45, 7.33], [-3.56, 7.11, 8.64], [-3.56, 4.53, 9.95], [-1.02, 5.2, 11.25], [-3.55, 5.89, 12.6], [-1.05, 6.51, 13.84], [-4.02, 6.72, 15.57], [-1.52, 5.97, 16.74], [-4.07, 5.29, 18.1], [-1.53, 4.61, 19.4], [-1.54, 7.18, 20.7], [-4.07, 6.5, 22.02], [-1.53, 5.83, 23.32], [-1.53, 8.39, 24.63], [-4.07, 7.73, 25.94], [-1.52, 7.04, 27.27], [1.51, 7.03, 2.08], [4.07, 7.71, 3.41], [1.53, 8.36, 4.72], [1.53, 5.79, 6.03], [4.07, 6.45, 7.33], [1.53, 7.11, 8.65], [1.53, 4.54, 9.95], [4.08, 5.19, 11.24], [1.52, 5.78, 12.64], [4.05, 6.5, 13.82], [1.1, 6.64, 15.49], [3.6, 5.95, 16.77], [0.99, 5.21, 18.07], [3.56, 4.62, 19.43], [3.56, 7.18, 20.71], [1.01, 6.5, 22.01], [3.56, 5.83, 23.33], [3.56, 8.39, 24.64], [1.02, 7.73, 25.94], [3.57, 7.04, 27.27], [-1.03, 10.27, 2.08], [1.52, 10.94, 3.41], [-1.02, 11.6, 4.72], [-1.01, 9.02, 6.02], [1.53, 9.68, 7.33], [-1.01, 10.34, 8.64], [-1.0, 7.78, 9.96], [1.52, 8.42, 11.28], [-1.05, 9.12, 12.61], [1.43, 9.8, 13.86], [-2.58, 9.88, 15.77], [0.98, 9.25, 16.71], [-1.52, 8.54, 18.07], [1.01, 7.84, 19.38], [1.01, 10.41, 20.71], [-1.53, 9.74, 22.02], [1.01, 9.07, 23.32], [1.02, 11.63, 24.64], [-1.53, 10.96, 25.94], [1.03, 10.28, 27.27], [1.34, 2.96, 13.62]]}, "notes_on_the_results": {"doubts": ["For Cu in place of Ta, with one Ta vacancy, at the boundary: the final single point at its highest point along [11-2-6] is magnetic, which lowers it by 0.07 eV in r²SCAN, and it wasn't relaxed in that state.", "For Cu in place of Ta, with one Ta vacancy, in the perfect crystal: the final single point at its highest point in any direction is magnetic, which lowers it by 0.07 eV in r²SCAN, and it wasn't relaxed in that state."]}, "run_times": ["search for forms and paths on the learned potential PET-MAD, 2 runs (175 atoms): 1,518 to 4,428 s each on 16 vCPUs (AMD EPYC).", "r²SCAN relaxations of forms, paths and saddles in the DFT code, in which at least one calculation stopped for want of memory, 77 runs: 422 to 1,557 s each on 8 vCPUs (AMD EPYC, AMD EPYC 9755, Intel Xeon, Intel Xeon Platinum 8259CL).", "r²SCAN relaxations of forms, paths and saddles in the DFT code, 77 runs (175 atoms): 261 to 10,924 s each on 16 vCPUs (AMD EPYC, AMD EPYC 9755, Intel Xeon, Intel Xeon 6975P-C, Intel Xeon Platinum 8124M, Intel Xeon Platinum 8259CL, Intel Xeon Platinum 8488C).", "search for forms and paths on the learned potential PET-MAD, 17 runs (127 to 175 atoms): 4 to 2,662 s each on 8 vCPUs (AMD EPYC, AMD EPYC 9755, Intel Xeon).", "r²SCAN relaxations of forms, paths and saddles in the DFT code, 10 runs (127 to 175 atoms): 346 to 2,432 s each on 8 vCPUs (AMD EPYC 9755, Intel Xeon).", "r²SCAN single point, with a search for lower electronic states, in the DFT code, 18 runs (127 to 432 atoms): 61 to 547 s each on one H100.", "PBEsol stresses of the perfect crystal, for its lattice, in the DFT code (2 atoms): 7 s on 16 vCPUs (AMD EPYC).", "PBEsol single point, with a search for lower electronic states, in the DFT code, 6 runs (127 to 175 atoms): 36 to 47 s each on one H100.", "RPBE stresses of the perfect crystal, for its lattice, in the DFT code (2 atoms): 10 s on 16 vCPUs (AMD EPYC).", "RPBE single point, with a search for lower electronic states, in the DFT code, 6 runs (127 to 175 atoms): 39 to 77 s each on one H100.", "r²SCAN single point, with a search for lower electronic states, in the DFT code, 3 runs (127 to 176 atoms): 491 to 1,742 s each on 16 vCPUs (AMD EPYC, Intel Xeon).", "PBEsol single point, with a search for lower electronic states, in the DFT code, 2 runs (128 to 176 atoms): 308 to 2,085 s each on 16 vCPUs (AMD EPYC, AMD EPYC 9755).", "RPBE single point, with a search for lower electronic states, in the DFT code, 2 runs (128 to 176 atoms): 261 to 969 s each on 16 vCPUs (AMD EPYC, Intel Xeon 6975P-C).", "r²SCAN relaxation (127 atoms): 382 s on 8 vCPUs (AMD EPYC 9755).", "r²SCAN relaxation (431 atoms): 37 s on one H100."]}